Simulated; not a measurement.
{"material": "amorphous SiO₂/largely crystalline HfO₂ with an oxide layer of Bi, at 10.9×10¹⁴ cations/cm²", "family": "thinner and thicker dipole layers between amorphous silica and largely crystalline hafnia", "design": {"dopant": "Bi", "codopant": null, "share": 50, "cations": 12}, "added_cations_1e14_per_cm2": {"Bi": 10.88}, "method": "Learned potentials made this structure. NEP89 quenched the two films, and PET-MAD relaxed them, and then, with every mass set to 25 u, melted the middle of the stack at 5000 K, held it at 3200 K for 4.5 ps, cooled it to 1400 K in 9 ps and then to 100 K, and relaxed it. r²SCAN at 500 eV (PAW, Γ point, dipole correction) then relaxed it for up to 12 steps, towards 0.12 eV/Å. Atoms tagged 0 stayed where the potentials put them, and those tagged 2 moved as one body. The undoped stacks' and crystalline oxides' values were calculated beforehand in the DFT code, with the same PAW files. A threshold shift is the vacuum step of a blank, which is the same stack with a layer of HfO₂, less this stack's. The blank's layer has as many cations as this one. What HSE06 adds to the blank is taken from a blank with eight. No cell was tested for whether bonds still join the silica to the hafnia.", "check_against_measurements": "At this dose the method failed its check. With La, Al and Y, mean shifts from the blank were 0.37 V off, where predicting no shift gives 0.29, though the three came out in the measured order. From the stack with no layer, which wasn't the check's zero, they were 0.20 V off. The measured values were interpolated or scaled from other doses, and the other elements and quantities are unchecked at this one. No measured shift was compared for Bi.", "limits": "There is no silicon channel, gate metal or fixed charge, and the layer was put at the interface by hand. The potentials have no explicit long-range electrostatics. PET-MAD's energies favour large dipoles more than r²SCAN's do, so it probably exaggerates differences between layers. The slab's free faces can set its gap. The melt's height is fixed by an assumed volume for each oxide, which the added thickness mostly repeats.", "note": "This is one small glass. Its step scatters from glass to glass by 0.6 to 1.2 V, depending on the layer, so only the mean of many is a prediction. A state's shares are as the DFT code divides it among the atoms, and another division would give other shares.", "zero_of_the_shifts": "The blank only adds HfO₂ to HfO₂, which should shift nothing, yet its vacuum step lies 0.41 ± 0.05 V from that of the stack with no layer, for an unknown cause. So the zero of these shifts is unsure by about that much, and those from the blank were mostly more negative than the measured ones.", "threshold_shift_of_all_cells_V": {"mean": -0.987, "standard_error": 0.062, "cells": 127, "mean_from_the_stack_with_no_layer": -0.577}, "r2SCAN": {"vacuum_step_hafnia_less_silica_eV": -1.487, "slab_gap_eV": 2.868, "highest_filled_state_shares": {"O": 0.79, "Si": 0.02, "Hf": 0.0, "Bi": 0.18}, "lowest_empty_state_shares": {"O": 0.45, "Si": 0.0, "Hf": 0.07, "Bi": 0.48}, "threshold_shift_V": -0.49, "largest_force_left_eV_per_angstrom": 0.809, "dopants": {"Bi": {"effective_coordination_number": 3.87, "oxygen_bond_angstrom": 2.222, "share_of_its_oxygens_on_Si": 0.24, "share_of_its_oxygens_on_Hf": 0.61}}, "Si_O_Si_bridges": 44, "oxygens_on_one_Si": 8, "O_O_bonds": 0}, "structure_from_the_learned_potentials": {"cell_angstrom": [10.5, 10.5, 31.0], "elements": "O O Si O Si O O O O O Si Si O O O O O O O Si O O Si O O O O O Si O O O O Si O Si O Si O O Si O O O Si O O O Si O Si Si Si Si Si O O O O O O O O O Si Si Si Si O Si O Si Hf O O O Hf Hf O O O O O O Hf Hf O O O O O O O O O O O O O O O Hf Hf O O Hf Hf O O Hf Hf O O O Hf O O Hf Hf Hf O Hf O O O O O Hf O O Hf Hf O Hf O O O O Hf Hf O O Hf Hf Bi Bi Bi O Bi O O Bi Bi O O O Bi Bi O O Bi O O O O O Bi Bi O Bi O O O O", "tags": "000100110111100000111011001101010000010101100100101111111100111110000000112212212121222121111221222222112111122221221122112121122211211112121112111111111111111111111111111111", "positions_angstrom": [[3.497, 2.172, 6.172], [4.709, 10.22, 8.499], [0.591, 2.062, 8.534], [7.571, 2.624, 9.253], [2.102, 1.363, 6.182], [1.678, 7.81, 5.074], [0.734, 1.917, 10.117], [3.96, 4.048, 12.589], [9.574, 1.588, 8.19], [8.647, 0.26, 10.288], [7.034, 4.07, 9.674], [9.634, 5.166, 11.298], [5.771, 3.96, 10.669], [1.025, 2.388, 5.516], [9.637, 4.157, 6.265], [4.038, 8.484, 5.726], [7.383, 0.137, 8.141], [5.687, 0.768, 6.332], [4.644, 8.051, 10.853], [4.724, 4.896, 11.465], [10.164, 6.208, 10.152], [10.448, 8.305, 8.807], [4.627, 1.024, 9.473], [8.204, 4.704, 10.638], [1.365, 6.654, 7.454], [8.922, 6.267, 7.885], [8.176, 8.062, 9.923], [2.315, 7.764, 9.728], [2.509, 8.99, 5.832], [9.188, 8.978, 12.23], [2.26, 10.498, 5.306], [3.301, 0.948, 10.373], [4.19, 7.248, 8.102], [8.236, 1.189, 9.009], [9.948, 6.637, 5.539], [6.011, 10.142, 7.473], [7.526, 5.428, 5.845], [3.841, 7.185, 9.718], [5.747, 3.474, 6.246], [6.773, 9.631, 11.702], [4.978, 2.168, 6.786], [9.634, 6.05, 12.651], [0.229, 3.992, 11.52], [4.911, 2.234, 8.429], [9.001, 5.64, 6.393], [5.449, 8.427, 13.599], [5.216, 6.1, 6.206], [1.629, 1.094, 7.73], [0.565, 2.41, 11.645], [0.963, 3.523, 7.893], [4.773, 7.534, 12.441], [9.334, 7.189, 9.151], [6.082, 0.605, 11.998], [3.036, 0.804, 11.985], [8.225, 9.346, 10.98], [3.851, 5.656, 10.289], [5.553, 6.091, 12.26], [1.994, 2.031, 12.361], [6.573, 4.87, 8.299], [2.074, 9.091, 7.384], [9.027, 0.551, 14.655], [5.873, 1.137, 10.493], [9.834, 1.725, 12.426], [4.576, 0.739, 12.666], [8.662, 1.712, 13.581], [6.244, 4.941, 6.692], [4.938, 7.596, 6.734], [1.471, 7.997, 8.38], [6.199, 8.6, 7.006], [1.042, 6.544, 5.855], [1.518, 5.007, 5.572], [0.704, 3.779, 6.291], [9.772, 8.991, 21.727], [5.323, 4.81, 15.376], [6.269, 6.564, 24.111], [9.769, 4.04, 23.921], [6.412, 4.473, 21.109], [8.019, 5.448, 24.403], [8.014, 9.327, 25.857], [7.009, 8.061, 19.329], [6.269, 4.039, 23.919], [9.336, 2.48, 20.546], [2.768, 6.563, 24.113], [7.167, 8.94, 16.719], [4.518, 5.449, 24.403], [1.017, 0.201, 24.389], [8.022, 6.888, 25.923], [4.402, 10.032, 18.843], [9.768, 1.32, 24.103], [4.163, 8.319, 21.498], [8.063, 4.813, 22.169], [2.842, 2.018, 20.287], [4.344, 3.997, 21.733], [4.516, 9.328, 25.861], [4.518, 6.888, 25.926], [1.241, 8.012, 21.792], [6.266, 9.291, 23.908], [4.517, 4.074, 25.872], [9.769, 6.566, 24.101], [4.516, 1.632, 25.918], [9.769, 9.294, 23.906], [6.269, 8.038, 25.494], [4.745, 1.116, 20.066], [5.617, 6.258, 21.078], [2.768, 9.289, 23.907], [0.483, 6.606, 18.959], [0.729, 1.3, 20.286], [8.393, 0.14, 22.302], [2.028, 0.024, 16.36], [1.017, 5.448, 24.402], [9.769, 8.036, 25.488], [1.019, 4.075, 25.874], [1.018, 1.632, 25.92], [7.432, 0.365, 18.666], [2.768, 8.037, 25.494], [2.767, 1.315, 24.102], [4.108, 8.788, 16.674], [8.701, 9.197, 18.454], [9.768, 2.782, 25.501], [6.268, 2.781, 25.499], [1.94, 10.043, 19.783], [2.561, 9.324, 17.849], [8.017, 4.074, 25.876], [9.998, 5.01, 19.963], [2.766, 4.039, 23.918], [8.991, 7.204, 17.611], [0.195, 5.105, 17.522], [4.516, 0.199, 24.387], [1.013, 6.887, 25.923], [6.268, 1.316, 24.105], [7.815, 0.977, 20.62], [3.011, 2.609, 22.223], [8.018, 1.632, 25.922], [2.562, 9.452, 21.668], [0.934, 0.143, 22.208], [0.851, 8.146, 14.334], [6.329, 2.413, 20.603], [1.017, 9.327, 25.86], [9.993, 4.132, 21.775], [8.018, 0.202, 24.388], [3.981, 0.747, 22.102], [8.101, 7.978, 21.974], [6.299, 8.216, 21.213], [2.768, 2.781, 25.497], [7.217, 4.892, 14.346], [7.488, 9.002, 14.458], [0.501, 7.815, 12.292], [2.29, 6.088, 19.59], [9.904, 6.364, 15.839], [0.899, 2.073, 18.387], [8.027, 7.046, 14.784], [0.23, 1.13, 16.237], [6.857, 6.536, 17.76], [1.016, 5.321, 22.328], [7.255, 4.864, 19.223], [3.27, 7.248, 13.038], [5.597, 10.408, 17.1], [3.418, 4.736, 14.581], [9.606, 10.424, 20.08], [8.159, 4.997, 16.346], [2.859, 8.982, 14.406], [9.957, 10.049, 17.245], [9.865, 8.029, 19.841], [4.554, 2.127, 18.287], [2.786, 3.148, 15.883], [2.314, 9.951, 12.473], [2.844, 3.311, 17.988], [9.103, 3.838, 18.38], [6.147, 10.255, 20.887], [3.016, 6.233, 21.496], [1.399, 7.764, 17.583], [1.036, 2.726, 21.813], [8.568, 3.145, 14.286], [7.169, 1.393, 12.894]]}, "structure_after_r2SCAN": {"cell_angstrom": [10.5, 10.5, 31.0], "elements": "O O Si O Si O O O O O Si Si O O O O O O O Si O O Si O O O O O Si O O O O Si O Si O Si O O Si O O O Si O O O Si O Si Si Si Si Si O O O O O O O O O Si Si Si Si O Si O Si Hf O O O Hf Hf O O O O O O Hf Hf O O O O O O O O O O O O O O O Hf Hf O O Hf Hf O O Hf Hf O O O Hf O O Hf Hf Hf O Hf O O O O O Hf O O Hf Hf O Hf O O O O Hf Hf O O Hf Hf Bi Bi Bi O Bi O O Bi Bi O O O Bi Bi O O Bi O O O O O Bi Bi O Bi O O O O", "tags": "000100110111100000111011001101010000010101100100101111111100111110000000112212212121222121111221222222112111122221221122112121122211211112121112111111111111111111111111111111", "positions_angstrom": [[3.497, 2.172, 6.172], [4.709, 10.22, 8.499], [0.591, 2.062, 8.534], [7.579, 2.623, 9.268], [2.102, 1.363, 6.182], [1.678, 7.81, 5.074], [0.713, 1.92, 10.113], [3.855, 3.956, 12.443], [9.574, 1.588, 8.19], [8.64, 0.268, 10.281], [7.044, 4.072, 9.675], [9.634, 5.183, 11.313], [5.761, 3.935, 10.64], [1.025, 2.388, 5.516], [9.637, 4.157, 6.265], [4.038, 8.484, 5.726], [7.383, 0.137, 8.141], [5.687, 0.768, 6.332], [4.624, 8.008, 10.848], [4.663, 4.84, 11.385], [10.156, 6.199, 10.134], [10.448, 8.305, 8.807], [4.592, 1.024, 9.456], [8.191, 4.72, 10.657], [1.365, 6.654, 7.454], [8.922, 6.267, 7.885], [8.149, 8.072, 9.888], [2.313, 7.758, 9.721], [2.509, 8.99, 5.832], [9.28, 8.956, 12.12], [2.26, 10.498, 5.306], [3.255, 0.963, 10.328], [4.19, 7.248, 8.102], [8.236, 1.189, 9.009], [9.948, 6.637, 5.539], [6.011, 10.142, 7.473], [7.526, 5.428, 5.845], [3.828, 7.164, 9.695], [5.747, 3.474, 6.246], [6.819, 9.648, 11.758], [4.978, 2.168, 6.786], [9.687, 6.087, 12.636], [0.199, 3.972, 11.543], [4.911, 2.234, 8.429], [9.001, 5.64, 6.393], [5.35, 8.379, 13.546], [5.216, 6.1, 6.206], [1.629, 1.094, 7.73], [0.516, 2.382, 11.646], [0.963, 3.523, 7.893], [4.674, 7.451, 12.417], [9.325, 7.193, 9.148], [6.017, 0.596, 11.971], [2.937, 0.697, 11.917], [8.249, 9.348, 10.957], [3.817, 5.623, 10.218], [5.466, 6.02, 12.233], [1.928, 1.944, 12.363], [6.573, 4.87, 8.299], [2.074, 9.091, 7.384], [8.719, 0.404, 14.462], [5.846, 1.083, 10.457], [9.764, 1.695, 12.392], [4.49, 0.629, 12.6], [8.546, 1.684, 13.499], [6.244, 4.941, 6.692], [4.938, 7.596, 6.734], [1.471, 7.997, 8.38], [6.199, 8.6, 7.006], [1.042, 6.544, 5.855], [1.518, 5.007, 5.572], [0.704, 3.779, 6.291], [9.139, 8.762, 21.362], [4.902, 4.707, 15.239], [5.673, 6.373, 23.68], [9.173, 3.85, 23.49], [5.836, 4.17, 20.642], [7.423, 5.257, 23.972], [7.419, 9.137, 25.426], [6.468, 7.804, 18.946], [5.673, 3.848, 23.488], [8.784, 2.192, 20.174], [2.172, 6.372, 23.681], [6.673, 8.68, 16.364], [3.922, 5.258, 23.972], [0.421, 0.01, 23.958], [7.426, 6.698, 25.492], [3.926, 9.543, 18.484], [9.172, 1.129, 23.672], [3.543, 8.017, 21.181], [7.463, 4.575, 21.706], [2.301, 1.653, 19.872], [3.77, 3.67, 21.233], [3.92, 9.138, 25.43], [3.923, 6.697, 25.495], [0.528, 7.858, 21.558], [5.67, 9.101, 23.476], [3.921, 3.884, 25.441], [9.173, 6.375, 23.67], [3.92, 1.442, 25.486], [9.173, 9.104, 23.474], [5.673, 7.847, 25.062], [4.195, 0.712, 19.73], [4.949, 5.957, 20.584], [2.172, 9.098, 23.476], [-0.223, 6.357, 18.608], [0.161, 1.037, 19.858], [7.806, -0.065, 21.887], [1.725, -0.556, 16.386], [0.421, 5.258, 23.971], [9.173, 7.845, 25.057], [0.423, 3.884, 25.443], [0.422, 1.441, 25.488], [6.78, 0.122, 18.214], [2.172, 7.847, 25.063], [2.172, 1.124, 23.67], [3.461, 7.94, 16.359], [8.124, 8.884, 18.058], [9.172, 2.591, 25.07], [5.672, 2.59, 25.068], [1.371, 9.697, 19.408], [2.121, 8.538, 17.71], [7.421, 3.884, 25.444], [9.456, 4.718, 19.483], [2.171, 3.848, 23.487], [8.498, 6.895, 17.277], [-0.282, 4.804, 17.079], [3.921, 0.008, 23.956], [0.418, 6.696, 25.492], [5.672, 1.125, 23.674], [7.273, 0.75, 20.203], [2.428, 2.352, 21.785], [7.422, 1.442, 25.49], [1.907, 9.186, 21.305], [0.37, 0.002, 21.778], [0.811, 8.068, 14.257], [5.727, 2.1, 20.211], [0.421, 9.136, 25.428], [9.41, 3.906, 21.338], [7.422, 0.011, 23.957], [3.411, 0.445, 21.719], [7.483, 7.719, 21.592], [5.726, 7.929, 20.769], [2.172, 2.59, 25.066], [6.874, 4.565, 14.204], [7.373, 8.645, 14.256], [0.631, 7.883, 12.159], [1.798, 6.772, 19.089], [9.836, 6.327, 15.522], [0.436, 1.783, 17.952], [7.583, 6.581, 14.62], [0.001, 0.672, 15.912], [6.317, 6.184, 17.279], [0.383, 5.136, 21.864], [6.678, 4.522, 18.819], [3.19, 7.143, 13.024], [5.144, 10.198, 16.854], [3.061, 4.568, 14.353], [9.0, 10.162, 19.642], [7.497, 4.625, 16.261], [2.812, 8.846, 14.524], [9.396, 9.748, 16.863], [9.268, 7.777, 19.499], [4.087, 1.654, 17.89], [2.46, 2.858, 15.576], [2.188, 9.842, 12.297], [2.419, 2.933, 17.637], [8.546, 3.552, 17.783], [5.615, 9.949, 20.52], [2.572, 6.062, 20.952], [0.553, 7.347, 16.984], [0.506, 2.56, 21.287], [8.588, 3.064, 14.314], [7.031, 1.548, 12.798]]}, "run_times": ["melt and quench of 2 cells with the learned potential PET-MAD, 64 runs (174 atoms): 2,103 to 5,799 s each on 4 vCPUs (AMD EPYC, Intel Xeon).", "r²SCAN relaxation, 127 runs (174 atoms): 125 to 728 s each on 16 vCPUs (AMD EPYC, Intel Xeon).", "HSE06 single point, 4 runs (174 atoms): 515 to 901 s each on 16 vCPUs (AMD EPYC)."]}